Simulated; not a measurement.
{"material": "amorphous Si₇₁Al₂₂Ti₇ oxynitride with 14% N", "family": "silicate, aluminate and oxynitride glasses", "design": {"Al": 22, "Mg": 0, "Sr": 0, "La": 0, "Y": 0, "Sc": 0, "Ta": 0, "Ti": 7, "nitrogen": 14}, "nominal_atomic_percent": {"Si": 25.67, "Al": 7.95, "Ti": 2.53, "O": 54.91, "N": 8.94}, "method": "A learned potential (a NEP fitted to r²SCAN) cooled 16 melts of about 401 atoms from 3924 K at 7 K/ps in LAMMPS. Anions were kept from pairing in the melts, and any percentage of N in the name is of the anions. The densities and neighbours are the potential's, at 300 K, over the 16 that stayed amorphous. The mean coordination counts the anions around a cation, which lie within 2.4 Å of Al, 2.1 Å of Si and 2.55 Å of Ti, or 0.1 Å more for nitrogen. The neighbours are counted in the same way. The rest are means over small cells, which the potential quenched faster. r²SCAN in the DFT code relaxed the atoms without spin, in a cell whose volume the potential had set, and HSE06 was run on the result. A gap lies between a cell's highest filled and lowest empty levels at Γ, so tail and defect states count. The formation energy is from the elements' crystals and O₂ and N₂ molecules, with no correction. The quench is many orders of magnitude faster than any real melt's, and the glass has no hydrogen or pores, so a deposited film may be denser or lighter. This composition may crystallise, unmix or lose nitrogen when it is really melted.", "check_against_measurements": {"summary": "This method's density was compared with 56 measurements on bulk silicate, aluminate and oxynitride glasses, of which 23 were new after the potential's last refit. It was 4% low on average and 11% low at worst, in the only glass with Ta, and a change between two glasses was off by 3.7% (root mean square). Only one glass had Ti, and every one with nitrogen also had Mg, Sr, Sc, Y or La. The number density is the same quantity over the known mean mass, so it has the same errors. No deposited film was compared, and nor was any gap, formation energy or coordination number.", "properties": {"density": {"bar": "met", "least_change_taken_as_resolved": "8%"}, "number density": {"bar": "met", "least_change_taken_as_resolved": "8%"}}}, "density_g_per_cm3": {"mean": 2.492, "standard_error": 0.011}, "atoms_per_nm3": {"mean": 72.836, "standard_error": 0.312}, "mean_coordination": {"mean": 4.081, "standard_error": 0.006}, "formation_energy_ev_per_atom": {"mean": -2.639, "standard_error": 0.01}, "r2scan_gap_ev": {"mean": 2.528, "standard_error": 0.358}, "hse06_gap_ev": {"mean": 3.699, "standard_error": 0.375}, "each_glass_density_g_per_cm3": [2.51, 2.483, 2.462, 2.51, 2.533, 2.553, 2.37, 2.496, 2.465, 2.478, 2.492, 2.526, 2.452, 2.493, 2.549, 2.496], "neighbours": {"Al": {"O": {"number": 3.6, "distance_angstrom": 1.808}, "N": {"number": 0.571, "distance_angstrom": 1.879}}, "Si": {"O": {"number": 3.213, "distance_angstrom": 1.634}, "N": {"number": 0.789, "distance_angstrom": 1.726}}, "Ti": {"O": {"number": 3.679, "distance_angstrom": 1.935}, "N": {"number": 0.926, "distance_angstrom": 1.967}}}, "small_cells": {"asked": 6, "relaxed": 6, "with_hse06": 6, "whose_relaxation_ended_early": 0, "with_crystalline_order": 0}, "run_times": ["a learned potential's quench at 7 K/ps in LAMMPS, 4 melts to a run, 4 runs (401 atoms): 4,087 to 4,168 s each on 4 vCPUs (AMD EPYC).", "a learned potential's quench of 6 small cells in LAMMPS (80 atoms): 190 s on 4 vCPUs (AMD EPYC).", "r²SCAN relaxation, 6 runs (78 to 83 atoms): 17 to 73 s each on 16 vCPUs (AMD EPYC).", "r²SCAN single point, 6 runs (78 to 83 atoms): 5 to 17 s each on 16 vCPUs (AMD EPYC, Intel Xeon).", "HSE06 single point, 6 runs (78 to 83 atoms): 13 to 59 s each on 16 vCPUs (AMD EPYC, Intel Xeon)."]}